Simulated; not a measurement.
{"formula": "BaTe", "space_group": "Pm-3m", "property": "band gap under pressure", "method": {"name": "r²SCAN+rVV10, from cells of slightly less and more volume with the shape and atoms relaxed, at 0 K", "program": "dft", "known_error": "In our tests of r²SCAN on nine mostly stiff crystals without moments, the gap's dE/d ln V was on average 1.0 eV from the measured one and its dE/dP 7 meV per GPa, though a soft crystal's error per GPa can be many times that."}, "notes": ["The slopes leave out spin–orbit coupling, which can change them.", "The remaining notes are on the crystal's structure and ground state.", "A real form can lie above another if it is made at high pressure or temperature. DFT can also misrank two forms, as r²SCAN puts rutile above anatase, and hcp Co above bcc.", "Without spin–orbit coupling, a narrow gap in r²SCAN+rVV10 of a compound of Sb, Te, Hg or Tl can be too wide as well as too narrow."], "caution": "Some of these results are doubtful; see the notes after them.", "values": {"gap_slope_with_pressure_meV_per_GPa": null, "gap_slope_with_log_volume_eV": null, "least_direct_gap_slope_with_log_volume_eV": null, "hydrostatic_bulk_modulus_GPa": 36.4}, "measured": ["Measured: bulk modulus 27.5 GPa (8-coordinate, high-pressure phase)."], "structure": {"cell": {"a": 4.211}, "sites": [["Ba", "1a", 0, 0, 0], ["Te", "1b", 0.5, 0.5, 0.5]], "relaxed_in": "r²SCAN+rVV10", "starting_structure": "a calculated one from the Materials Project"}, "ground_state": {"method": "r²SCAN+rVV10", "program": "dft", "energy_above_hull_meV_per_atom": 140, "band_gap_eV": 1.11, "band_gap_with_spin_orbit_eV": 1.08, "magnetic_order": "none"}, "notes_on_the_results": {"notes": ["With 2% less and more volume (steps of 0.02 in ln V), and the shape and atoms relaxed, the pressure changes by +0.76 and −0.70 GPa, which is a bulk modulus of 36.4 GPa.", "The r²SCAN+rVV10 gap changes by −45 meV when squeezed and by +36 meV when stretched. Those make no single slope. The squeezed side alone gives a dE/d ln V of 2.25 eV and the stretched side 1.78, and neither counts as a result.", "The least direct gap changes by −20 meV when squeezed and by +4 meV when stretched. Those make no single slope. The squeezed side alone gives a dE/d ln V of 0.99 eV and the stretched side 0.21, and neither counts as a result.", "The remaining notes are on the crystal's structure and ground state.", "The crystal lies 140 meV per atom above another structure of this formula, a measured one (COD 9008602) in space group Fm-3m."]}, "run_times": {"this_property": ["r²SCAN+rVV10 relaxation in a fixed cell, 3 runs (2 atoms, 500 k-points, 1 step): 5 to 6 s each on 4 vCPUs (AMD EPYC), summing to 17 s.", "r²SCAN+rVV10 single point with band energies, 3 runs (2 atoms, bands at 19 k-points): from 4 s (108 k-points) to 6 s (128 k-points) on 4 vCPUs (AMD EPYC), summing to 15 s.", "Together these used 2.1 vCPU-minutes."]}}